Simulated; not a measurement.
{"material": "amorphous Bi₆₁Nb₃₉ oxide", "family": "optical oxide films and glasses", "design": {"base": "Bi", "second": "Nb", "second_percent": 39, "third": null, "third_percent": 0, "fourth": null, "fourth_percent": 0}, "nominal_atomic_percent": {"Bi": 21.11, "Nb": 13.49, "O": 65.4}, "method": "One cell of this glass, which learned potentials quenched from the melt and DFT then relaxed. One cell's values scatter about the glass's. Springs kept the hot anions from pairing. So fast a quench leaves more disorder than a real glass has, and the composition may really crystallise or unmix. VASP then calculated the cells in r²SCAN+rVV10 at one k-point, without spin. A cell counts as relaxed if no force is over 0.15 eV/Å. A learned potential proposes how the ions follow a strain or a field, and directions in which it slides are pinned. That can leave one cell's modulus a fifth too high. The moduli are Voigt's averages, an upper bound. Neighbours are counted within 1.32 times the cation's usual distance to its three nearest anions, and their means are over the cations. The mean bond length averages each kind of bond's median. The formation energy is from the elements' crystals and molecules, whose runs had their own cutoff and k-meshes, with no correction. The electrons' responses are plain r²SCAN's. ε∞ and the Born charges are from our DFT code, by perturbation theory on a 3×3×3 mesh, and the ions' part of κ from its r²SCAN+rVV10 forces at one k-point. For the charges and the ions' part, our DFT code first relaxed each cell's atoms and volume again, in r²SCAN+rVV10. ε∞, the other values and any relaxed structure shown are of the cells as VASP had relaxed them. The spectrum is VASP's, of independent electrons on a 2×2×2 mesh, with the empty bands raised by HSE06's shift. Tauc's line is fitted where α is 30,000 to 200,000 per cm, and no gap is given where it ends well below the cells' lowest transitions. The index is at 633 nm, from our DFT code's ε∞, with that spectrum's dispersion.", "check_against_measurements": {"summary": "Against measurements on dense films and bulk glasses of oxides and oxynitrides, this method's mean error, and its root-mean-square error in a change, were: density 1% low and 5% (45 cases); Young's modulus 18% low and 21% (29 cases); index 1% high and 3% (34 cases); dielectric constant κ 3% low and 37% (76 cases); Tauc gap 13% low and 23% (31 cases, and 1 with no value). Over amorphous materials of all sorts, they were 1% high and 2% for 50 bond lengths, and 1% high and 13% for 53 coordination numbers. No formation energy or thermal conductivity was compared. Those cases had ε∞, the Born charges and the forces from VASP, so the index and κ with our DFT code's haven't been compared with measurements.", "properties": {"density": {"bar": "met", "least_change_taken_as_resolved": "12%"}, "Young's modulus": {"bar": "missed, with an error in a change of 21% (23% among films), against a bar of 11% and 64% for predicting no change", "least_change_taken_as_resolved": "26%"}, "refractive index": {"bar": "missed, with an error in a change of 4.1% among films, against a bar of 3.5% and 19% for predicting no change", "least_change_taken_as_resolved": "7%"}, "dielectric constant κ": {"bar": "missed, with an error in a change of 37% (45% among films), against a bar of 15% and 90% for predicting no change", "least_change_taken_as_resolved": "57%"}, "Tauc gap": {"bar": "missed, with an error in a change of 23%, against a bar of 9% and 39% for predicting no change", "least_change_taken_as_resolved": "26%"}, "mean bond length": {"bar": "missed, with an error in a change of 2.7% among films, against a bar of 2% and 22% for predicting no change", "least_change_taken_as_resolved": "4%"}, "mean coordination number": {"bar": "missed, with an error in a change of 13% (15% among films), against a bar of 10% and 69% for predicting no change", "least_change_taken_as_resolved": "17%"}}}, "atoms_in_the_cell": {"Bi": 21, "Nb": 13, "O": 64}, "density_g_per_cm3": 6.123, "youngs_modulus_gpa": null, "mean_coordination": 5.265, "mean_bond_length_angstrom": 2.163, "formation_energy_ev_per_atom": -2.025, "static_dielectric_constant": 22.754, "refractive_index": 2.135, "tauc_gap_ev": 3.813, "bulk_modulus_gpa": null, "shear_modulus_gpa": null, "electronic_dielectric_constant": 4.29, "hse06_gap_between_levels_at_gamma_ev": 3.558, "failures": [], "structure_from_the_learned_potential": {"cubic_cell_side_angstrom": 12.28, "positions_angstrom": {"Bi": [[12.197, 3.106, 7.615], [2.945, 0.153, 10.274], [0.955, 9.456, 5.054], [10.479, 6.198, 7.446], [7.526, 7.918, 11.729], [10.187, 10.807, 0.753], [5.355, 7.451, 8.88], [0.208, 8.654, 0.79], [5.94, 1.437, 7.346], [3.445, 5.098, 10.981], [3.822, 8.86, 12.277], [5.421, 11.725, 0.898], [10.799, 9.054, 9.989], [11.179, 5.468, 11.456], [1.769, 3.604, 4.429], [1.604, 12.251, 1.919], [11.372, 0.749, 5.038], [4.239, 6.62, 4.526], [8.349, 4.634, 9.884], [7.546, 11.079, 10.101], [2.616, 0.298, 6.444]], "Nb": [[3.833, 3.066, 1.105], [5.736, 1.934, 10.7], [11.136, 2.732, 2.161], [4.069, 9.449, 6.133], [2.209, 9.371, 8.865], [2.135, 5.916, 7.658], [0.742, 2.423, 11.23], [9.424, 1.9, 11.542], [9.133, 1.011, 8.13], [0.201, 6.316, 3.174], [7.044, 4.593, 6.394], [4.975, 2.743, 4.12], [10.117, 4.426, 4.379]], "O": [[12.185, 1.316, 2.961], [4.729, 7.234, 10.904], [0.526, 8.157, 3.191], [3.153, 4.904, 8.828], [3.822, 1.547, 4.902], [8.401, 4.783, 4.968], [3.0, 9.787, 10.586], [2.541, 11.381, 8.471], [0.457, 4.179, 10.548], [1.873, 5.82, 3.894], [4.104, 4.355, 4.302], [7.012, 0.98, 9.125], [4.301, 11.273, 5.977], [10.771, 1.345, 7.2], [6.447, 2.947, 5.216], [11.246, 1.699, 11.011], [2.661, 2.662, 2.453], [8.84, 0.096, 11.301], [8.19, 5.482, 7.589], [4.614, 1.565, 0.004], [9.268, 2.382, 9.406], [0.605, 1.976, 5.85], [10.907, 6.23, 4.325], [0.317, 6.349, 7.875], [5.387, 8.446, 5.41], [6.401, 3.452, 7.792], [5.119, 3.743, 10.726], [0.413, 9.505, 9.047], [1.467, 1.657, 9.662], [6.969, 8.465, 9.751], [1.595, 4.333, 6.652], [9.857, 1.702, 1.151], [3.183, 6.78, 6.327], [9.49, 3.863, 11.576], [8.896, 6.541, 10.861], [0.074, 10.842, 1.699], [10.874, 4.375, 6.384], [12.152, 3.257, 0.777], [11.822, 7.6, 11.086], [3.437, 11.049, 0.832], [2.559, 3.217, 11.896], [4.259, 4.813, 1.029], [7.995, 1.166, 6.679], [12.164, 4.149, 3.464], [8.76, 9.649, 11.496], [9.263, 11.529, 8.656], [5.763, 5.768, 5.938], [10.305, 2.491, 4.379], [10.394, 5.083, 9.227], [4.454, 9.203, 8.071], [4.444, 1.4, 9.274], [5.841, 12.118, 11.173], [2.927, 9.063, 4.519], [2.54, 7.503, 8.929], [5.736, 9.666, 0.185], [7.417, 2.323, 11.402], [11.52, 10.33, 11.473], [1.289, 11.597, 5.09], [0.061, 6.274, 1.343], [2.15, 9.36, 6.883], [9.854, 4.216, 2.521], [1.315, 0.894, 0.071], [10.509, 8.802, 1.325], [5.382, 2.422, 2.345]]}}, "structure_relaxed_by_dft": {"cubic_cell_side_angstrom": 12.154, "positions_angstrom": {"Bi": [[11.946, 3.037, 7.631], [3.009, 0.14, 10.281], [0.904, 9.249, 5.062], [10.345, 6.193, 7.306], [7.475, 7.744, 11.617], [9.991, 10.652, 0.785], [5.299, 7.305, 8.768], [0.249, 8.647, 0.726], [5.881, 1.347, 7.185], [3.38, 5.172, 10.924], [3.9, 8.83, 0.111], [5.491, 11.733, 0.89], [10.636, 8.988, 9.85], [11.081, 5.457, 11.336], [1.724, 3.567, 4.484], [1.556, 0.008, 1.987], [11.188, 0.711, 4.956], [4.112, 6.617, 4.433], [8.307, 4.515, 9.724], [7.366, 10.863, 10.001], [2.459, 0.291, 6.446]], "Nb": [[3.742, 3.057, 1.119], [5.658, 2.007, 10.516], [10.993, 2.729, 2.101], [4.07, 9.406, 6.106], [2.2, 9.303, 8.838], [2.092, 5.883, 7.624], [0.748, 2.379, 11.071], [9.339, 1.82, 11.393], [8.988, 0.835, 8.04], [0.226, 6.275, 3.097], [6.937, 4.567, 6.339], [4.863, 2.693, 4.082], [9.984, 4.437, 4.296]], "O": [[12.09, 1.344, 2.922], [4.762, 7.147, 10.853], [0.551, 8.129, 3.114], [3.183, 4.902, 8.784], [3.642, 1.636, 4.998], [8.266, 4.779, 4.899], [2.955, 9.717, 10.595], [2.63, 11.255, 8.45], [0.439, 4.093, 10.317], [1.868, 5.841, 3.92], [4.063, 4.333, 4.183], [6.979, 0.862, 8.964], [4.254, 11.242, 5.908], [10.64, 1.198, 7.115], [6.352, 2.898, 5.156], [11.153, 1.574, 10.866], [2.599, 2.601, 2.497], [8.67, 0.03, 11.218], [8.046, 5.524, 7.521], [4.57, 1.62, 12.126], [9.221, 2.288, 9.24], [0.561, 1.931, 5.791], [10.776, 6.234, 4.239], [0.302, 6.485, 7.718], [5.368, 8.391, 5.363], [6.437, 3.345, 7.742], [5.067, 3.81, 10.643], [0.407, 9.499, 8.944], [1.491, 1.601, 9.53], [6.972, 8.284, 9.615], [1.503, 4.266, 6.721], [9.754, 1.621, 1.137], [3.126, 6.71, 6.298], [9.446, 3.765, 11.439], [8.931, 6.43, 10.739], [12.137, 10.768, 1.723], [10.73, 4.335, 6.275], [12.021, 3.236, 0.714], [11.753, 7.549, 10.92], [3.539, 10.954, 0.933], [2.508, 3.227, 11.783], [4.18, 4.801, 1.087], [7.939, 0.926, 6.511], [12.043, 4.154, 3.415], [8.694, 9.49, 11.353], [9.165, 11.235, 8.611], [5.607, 5.687, 5.926], [10.167, 2.495, 4.258], [10.348, 4.977, 9.036], [4.458, 9.14, 8.03], [4.419, 1.457, 9.101], [5.654, 12.039, 10.967], [2.916, 8.9, 4.505], [2.558, 7.431, 8.928], [5.845, 9.647, 0.111], [7.363, 2.32, 11.192], [11.367, 10.256, 11.367], [1.15, 11.411, 5.037], [0.184, 6.223, 1.265], [2.171, 9.293, 6.852], [9.741, 4.228, 2.419], [1.386, 0.867, 0.075], [10.406, 8.618, 1.283], [5.285, 2.284, 2.322]]}}, "notes_on_the_results": {"why_null": "Values of youngs_modulus_gpa, bulk_modulus_gpa and shear_modulus_gpa that aren't known to be sound are left out."}, "run_times": ["r²SCAN response to a field in our DFT code, 8 runs (98 to 99 atoms): 35 to 45 s each on one H100.", "r²SCAN+rVV10 relaxation in our DFT code, 4 runs (98 to 99 atoms): 66 to 224 s each on 8 vCPUs (AMD EPYC, Intel Xeon).", "r²SCAN+rVV10 force constants in our DFT code, along moves proposed by the learned potential PET-MAD-S 1.6, 4 runs (98 to 99 atoms): 160 to 397 s each on 8 vCPUs (AMD EPYC, Intel Xeon)."]}